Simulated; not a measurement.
{"series": "Core levels of the products of the adsorption of Cl2 on the bare (100) faces of group IV", "what_changes": "the crystal", "about": "These values are gathered from the members' own records, and the series may have further members that aren't given here. A pair of members is compared in the methods that have both. The methods disagree on it if two put it in opposite orders, each by more than any stated margin, and it's otherwise too close to tell if one is within that margin. Signs are counted likewise. A percentage is null where the mean size is within the margin. Agreement between methods doesn't show that they're right.", "quantities": [{"quantity": "Cl 2p3/2 binding energy from the clean face's vacuum level, in eV", "methods_and_checks": ["Plane-wave PAW DFT in VASP 6.6.1, as the difference of total energies with and without a core hole, corrected on a surface for the hole's periodic images. Each functional takes the same structure, which r²SCAN+rVV10 in our DFT code relaxed, mostly from a learned potential's proposal. Each element's binding energies are tied to one measured line, so the functionals' agreement on their size shows little, and it's their changes between members that test them. The runs have a frozen core, and on our test molecules r²SCAN's 2p shifts of Al, Si, P and S were on average 6 to 7% larger than all-electron PySCF's, by up to 0.6 eV, and some metals' were off by as large a share or more. A small shift whose initial- and final-state parts nearly cancel can be off by a larger one. A member with unlike atoms of an element gives the sort that its note names. Unless the quantity names an element, that atom can be of another element from one member to the next, as the one that binds comes first. Outside metals each face has its own zero, its vacuum level, so a change of binding energy between faces includes that of their potentials, and spectra wouldn't show it as it stands. Members can differ in their site and coverage, and their own records have the known errors."], "members": [{"member": "bare Si(100), with buckled dimers (p(2×2))", "note": "2p3/2 of Cl, bonded to Si of the surface", "r²SCAN": 203.97, "HSE06": 203.91, "PBEsol": 203.92}, {"member": "bare Si₀.₅Ge₀.₅(100), with buckled dimers (p(2×2))", "note": "2p3/2 of Cl, bonded to Si of the surface", "r²SCAN": 203.62, "HSE06": 203.53, "PBEsol": 203.58}, {"member": "bare Ge(100), with buckled dimers (p(2×2))", "note": "2p3/2 of Cl, bonded to Ge of the surface", "r²SCAN": 203.08, "HSE06": 203.03, "PBEsol": 203.07}], "agreement": {"margin": 0.1, "all methods": {"on_each_member's_sign": {"agree": 3, "disagree": 0}, "on_each_pair's_order": {"agree": 3, "disagree": 0}}, "HSE06 against r²SCAN": {"on_each_member's_sign": {"agree": 3, "disagree": 0}, "on_each_pair's_order": {"agree": 3, "disagree": 0}, "mean_difference": -0.0667, "mean_absolute_difference_as_percent_of_the_mean_size": 0.0, "mean_absolute_difference_in_changes_between_members_as_percent_of_their_mean_size": 4.5}, "PBEsol against r²SCAN": {"on_each_member's_sign": {"agree": 3, "disagree": 0}, "on_each_pair's_order": {"agree": 3, "disagree": 0}, "mean_difference": -0.0333, "mean_absolute_difference_as_percent_of_the_mean_size": 0.0, "mean_absolute_difference_in_changes_between_members_as_percent_of_their_mean_size": 4.5}}}, {"quantity": "shift from free Cl2's Cl bonded to Cl, in eV", "methods_and_checks": ["Plane-wave PAW DFT in VASP 6.6.1, as the difference of total energies with and without a core hole, corrected on a surface for the hole's periodic images. Each functional takes the same structure, which r²SCAN+rVV10 in our DFT code relaxed, mostly from a learned potential's proposal. Each element's binding energies are tied to one measured line, so the functionals' agreement on their size shows little, and it's their changes between members that test them. The runs have a frozen core, and on our test molecules r²SCAN's 2p shifts of Al, Si, P and S were on average 6 to 7% larger than all-electron PySCF's, by up to 0.6 eV, and some metals' were off by as large a share or more. A small shift whose initial- and final-state parts nearly cancel can be off by a larger one. A member with unlike atoms of an element gives the sort that its note names. Unless the quantity names an element, that atom can be of another element from one member to the next, as the one that binds comes first. Outside metals each face has its own zero, its vacuum level, so a change of binding energy between faces includes that of their potentials, and spectra wouldn't show it as it stands. Members can differ in their site and coverage, and their own records have the known errors."], "members": [{"member": "bare Si(100), with buckled dimers (p(2×2))", "note": "2p3/2 of Cl, bonded to Si of the surface; counted from free Cl2's Cl bonded to Cl", "r²SCAN": -3.95, "HSE06": -3.98, "PBEsol": -3.99}, {"member": "bare Si₀.₅Ge₀.₅(100), with buckled dimers (p(2×2))", "note": "2p3/2 of Cl, bonded to Si of the surface; counted from free Cl2's Cl bonded to Cl", "r²SCAN": -4.3, "HSE06": -4.36, "PBEsol": -4.33}, {"member": "bare Ge(100), with buckled dimers (p(2×2))", "note": "2p3/2 of Cl, bonded to Ge of the surface; counted from free Cl2's Cl bonded to Cl", "r²SCAN": -4.84, "HSE06": -4.87, "PBEsol": -4.84}], "agreement": {"margin": 0.1, "all methods": {"on_each_member's_sign": {"agree": 3, "disagree": 0}, "on_each_pair's_order": {"agree": 3, "disagree": 0}}, "HSE06 against r²SCAN": {"on_each_member's_sign": {"agree": 3, "disagree": 0}, "on_each_pair's_order": {"agree": 3, "disagree": 0}, "mean_difference": -0.04, "mean_absolute_difference_as_percent_of_the_mean_size": 0.9, "mean_absolute_difference_in_changes_between_members_as_percent_of_their_mean_size": 3.4}, "PBEsol against r²SCAN": {"on_each_member's_sign": {"agree": 3, "disagree": 0}, "on_each_pair's_order": {"agree": 3, "disagree": 0}, "mean_difference": -0.0233, "mean_absolute_difference_as_percent_of_the_mean_size": 0.5, "mean_absolute_difference_in_changes_between_members_as_percent_of_their_mean_size": 4.5}}}, {"quantity": "shift from the substrate's own line, of a surface atom that the species has changed, in eV", "methods_and_checks": ["Plane-wave PAW DFT in VASP 6.6.1, as the difference of total energies with and without a core hole, corrected on a surface for the hole's periodic images. Each functional takes the same structure, which r²SCAN+rVV10 in our DFT code relaxed, mostly from a learned potential's proposal. Each element's binding energies are tied to one measured line, so the functionals' agreement on their size shows little, and it's their changes between members that test them. The runs have a frozen core, and on our test molecules r²SCAN's 2p shifts of Al, Si, P and S were on average 6 to 7% larger than all-electron PySCF's, by up to 0.6 eV, and some metals' were off by as large a share or more. A small shift whose initial- and final-state parts nearly cancel can be off by a larger one. A member with unlike atoms of an element gives the sort that its note names. Unless the quantity names an element, that atom can be of another element from one member to the next, as the one that binds comes first. Outside metals each face has its own zero, its vacuum level, so a change of binding energy between faces includes that of their potentials, and spectra wouldn't show it as it stands. Members can differ in their site and coverage, and their own records have the known errors."], "members": [{"member": "bare Si(100), with buckled dimers (p(2×2))", "note": "2p3/2 of surface Si bonded to 3 Si, and to Cl of the species", "r²SCAN": 0.78, "HSE06": 0.79, "PBEsol": 0.71}, {"member": "bare Si₀.₅Ge₀.₅(100), with buckled dimers (p(2×2))", "note": "2p3/2 of surface Si bonded to Si and 2 Ge, and to Cl of the species", "r²SCAN": 0.54, "HSE06": 0.55, "PBEsol": 0.5}, {"member": "bare Ge(100), with buckled dimers (p(2×2))", "note": "3d5/2 of surface Ge bonded to 3 Ge, and to Cl of the species", "r²SCAN": 0.44, "HSE06": 0.47, "PBEsol": 0.4}], "agreement": {"margin": 0.1, "all methods": {"on_each_member's_sign": {"agree": 3, "disagree": 0}, "on_each_pair's_order": {"agree": 2, "disagree": 0, "too_close_to_tell": 1}}, "HSE06 against r²SCAN": {"on_each_member's_sign": {"agree": 3, "disagree": 0}, "on_each_pair's_order": {"agree": 2, "disagree": 0, "too_close_to_tell": 1}, "mean_difference": 0.0167, "mean_absolute_difference_as_percent_of_the_mean_size": 2.8, "mean_absolute_difference_in_changes_between_members_as_percent_of_their_mean_size": 5.9}, "PBEsol against r²SCAN": {"on_each_member's_sign": {"agree": 3, "disagree": 0}, "on_each_pair's_order": {"agree": 2, "disagree": 0, "too_close_to_tell": 1}, "mean_difference": -0.05, "mean_absolute_difference_as_percent_of_the_mean_size": 8.5, "mean_absolute_difference_in_changes_between_members_as_percent_of_their_mean_size": 8.8}}}]}